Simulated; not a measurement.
{"formula": "Sc7Al3", "space_group": "Immm", "property": "magnetic moments under pressure", "method": {"name": "r²SCAN, from cells of slightly less and more volume with the shape and atoms relaxed, at 0 K", "program": "dft", "known_error": "In our tests of r²SCAN on three strongly magnetic metals, the net moment's fall with pressure was within 12% of the measured one in two of them, but three times too small in YFe₂, and in 29 crystals whose d ln m/d ln V was 1 or more, another meta-GGA found no magnetic order in half, and typically differed by a factor of two in the rest."}, "caution": "The crystal's structure or ground state is in some doubt; see the notes after the results.", "values": {"log_moment_slope_with_log_volume": 0.9, "hydrostatic_bulk_modulus_GPa": 69.9}, "structure": {"cell": {"a": 4.748, "b": 6.2, "c": 14.668}, "sites": [["Sc", "2a", 0, 0, 0], ["Sc", "4j", 0.5, 0, 0.2994], ["Sc", "8l", 0, 0.2466, 0.3901], ["Al", "2d", 0.5, 0, 0.5], ["Al", "4i", 0, 0, 0.1985]], "relaxed_in": "r²SCAN", "starting_structure": "a calculated one from the Alexandria database"}, "ground_state": {"method": "r²SCAN", "program": "dft", "energy_above_hull_meV_per_atom": 16, "magnetic_order": "ferromagnetic", "kind_of_order_is_decided_in_this_method": false}, "notes_on_the_results": {"notes": ["With 2% less and more volume (steps of 0.02 in ln V), and the shape and atoms relaxed, in the same magnetic order, the pressure changes by +1.45 and −1.35 GPa, which is a bulk modulus of 69.9 GPa. Each 1% of volume changes a by 0.30%, b by 0.38% and c by 0.32%.", "The integral of the spin density's size, which is 0.33 μB per atom, changes by −1.79% when squeezed and by +1.83% when stretched, so d ln m/d ln V is 0.90. The net moment changes by −0.041 and +0.042 μB per formula unit.", "The remaining notes are on the crystal's structure and ground state.", "The magnetic order is undecided, since the lowest states are too close to rank with confidence. DFT often gives a metal weak moments that the real one lacks, so this one's may not be real."]}, "run_times": {"this_property": ["r²SCAN relaxation in a fixed cell, 6 runs (10 atoms, 480 k-points, spin-polarised): from 32 s (3 steps) to 49 s (4 steps) on 16 vCPUs (AMD EPYC), summing to 4.0 min."]}}